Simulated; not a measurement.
{"formula": "La5Rh2Pd2", "space_group": "Cmce", "property": "orbital make-up of the electronic states", "method": {"name": "r²SCAN, with Löwdin's projections of the states", "program": "our DFT code", "known_error": "In our tests on 61 crystals, our DFT code and VASP agreed within 0.05 eV on a centre and 1 point on a share nine times in ten, but another choice of orbitals often changes a share by 10 to 60% of itself, and typically moves a centre by 0.1 eV, or by 0.3 for an early metal's d and 0.7 for a metal's p."}, "notes": ["Our DFT code projects the states on free atoms' orbitals, made orthogonal by Löwdin's method, and our own script averages over energy, so counts and shares are approximate.", "A shell's centre is the mean energy of the middle 80% of its filled states, over all its element's atoms, and its marks are the means around their 10% and 90% points. Its count includes its share of the bonds, so a formally empty shell has one too.", "Energies are from the Fermi level, and states are counted down to −12 eV, or −17 for La 5d. A shell may have gaps between its marks, so its centre is a mean and needn't be a level. Weight in a distant band can pull a mark far out, and the centre too.", "Densities of states are of both spins, and are converged to about 5%, except beside narrow peaks and in dips. Those at the Fermi level are averaged over about 0.1 eV, so beside a steep edge they take in its tail.", "The rest of the states lies in shells that aren't named, such as most elements' outer s, or in no orbital, as between the atoms. Most metals' empty p shells aren't projected on, so their neighbours' counts and shares take in part of that weight.", "The d shell of La is wide enough to take in part of the neighbours' states, so its weight in the filled states and at the Fermi level can be too high.", "The f shell of La is empty in the free atom, so its count is mixed in from other states, and its weight in the filled states and at the Fermi level depends much on the projection."], "structure": {"cell": {"a": 15.138, "b": 7.909, "c": 7.812}, "sites": [["La", "4a", 0, 0, 0], ["La", "16g", 0.1334, 0.1739, 0.3328], ["Rh", "8f", 0, 0.1343, 0.6326], ["Pd", "8d", 0.2081, 0, 0]], "relaxed_in": "r²SCAN", "starting_structure": "a calculated one from the Alexandria database"}, "values": {"filled_shells": {"La 5d": {"electrons_per_atom": 2.1, "centre_eV": -2.17, "lower_mark_eV": -3.7, "upper_mark_eV": -0.3}, "La 4f": {"electrons_per_atom": 0.2, "centre_eV": -2.05, "lower_mark_eV": -3.4, "upper_mark_eV": -0.3}, "Rh 4d": {"electrons_per_atom": 8.3, "centre_eV": -2.5, "lower_mark_eV": -3.3, "upper_mark_eV": -1.7}, "Pd 4d": {"electrons_per_atom": 9.2, "centre_eV": -3.39, "lower_mark_eV": -3.8, "upper_mark_eV": -2.7}}, "states_at_the_fermi_level_per_eV_per_atom": 0.5, "mean_states_per_eV_per_atom_in_ranges_from_the_fermi_level": {"−1.5 to 0 eV": 0.5, "−0.3 to 0 eV": 0.48, "0 to 0.3 eV": 0.76, "0 to 1.5 eV": 1.17}, "shares_at_the_fermi_level_percent": {"La 5d": 67, "La 4f": 7, "Rh 4d": 5, "Pd 4d": 3, "the rest": 18}, "states_at_the_fermi_level_per_eV_per_atom_of_its_element": {"La 5d": 0.6, "La 4f": 0.061, "Rh 4d": 0.12, "Pd 4d": 0.077}}, "ground_state": {"method": "r²SCAN", "program": "our DFT code", "energy_above_hull_meV_per_atom": 39, "magnetic_order": "none"}, "notes_on_the_results": {"notes": ["Within 1.5 eV of the Fermi level the density of states, per eV and atom and averaged over about 0.1 eV, is highest (1.76) at the upper end of that range. Within 1.5 eV of the Fermi level it is lowest (0.25) at −1.00 eV."]}, "run_times": {"this_property": ["Our DFT code, r²SCAN single point with density of states (18 atoms, 5×5×5 k-mesh, 900-point k-mesh for the density of states): 2.3 min on 16 vCPUs (Intel Xeon)."]}}